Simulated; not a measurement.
{"formula": "BiSc4N3", "space_group": "P6_3/mmc", "property": "Bader charges", "method": {"name": "r²SCAN, with Bader's analysis of the density", "program": "our DFT code", "known_error": "In our tests on over 100 crystals, our DFT code's and VASP's mean charges of an element differed by 0.01 e in the median, and by about 0.3 e at most, in perchlorates, where our DFT code's match a calculation with all the electrons."}, "notes": ["Sites are numbered by element in the order of the structure's list, and are given only where an element's atoms differ by 0.05 e or more.", "A Bader charge is not an oxidation state: in a salt it's usually smaller, and in an alloy it also counts how the atoms share the space.", "Our own script averages the atoms' charges, and gives any maximum of the density on a bond between two like atoms of a non-metal or metalloid to those atoms.", "Electrons between the atoms, as in an electride, count as an atom's unless the density has a maximum there.", "The values leave out spin–orbit coupling."], "values": {"mean_charges_e": {"Bi": -0.98, "Sc": 1.71, "N": -1.96}, "charges_of_unlike_sites_e": {"Sc1": 1.64, "Sc2": 1.79}, "mean_basin_volumes_Å3": {"Bi": 30.8, "Sc": 9.9, "N": 15.0}}, "structure": {"cell": {"a": 3.29, "c": 24.585}, "sites": [["Bi", "2c", "1/3", "2/3", 0.25], ["Sc", "4e", 0, 0, 0.15], ["Sc", "4f", "1/3", "2/3", 0.05], ["N", "2a", 0, 0, 0], ["N", "4f", "1/3", "2/3", 0.6072]], "relaxed_in": "r²SCAN", "starting_structure": "a calculated one from the Open Quantum Materials Database"}, "ground_state": {"method": "r²SCAN", "program": "our DFT code", "energy_above_hull_meV_per_atom": 129, "magnetic_order": "none"}, "run_times": {"this_property": ["Our DFT code, r²SCAN single point with Bader charges (16 atoms, 450 k-points): 32 s on 4 vCPUs (AMD EPYC)."]}}